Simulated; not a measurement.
{"formula": "Fe5V14O32", "space_group": "P1", "property": "Bader charges", "method": {"name": "r²SCAN+U (U = 2.5 eV on Fe and 1 eV on V), with Bader's analysis of the density", "program": "our DFT code", "known_error": "In our tests on over 100 crystals, our DFT code's and VASP's mean charges of an element differed by 0.01 e in the median, and by about 0.3 e at most, in perchlorates, where our DFT code's match a calculation with all the electrons."}, "notes": ["Sites are numbered by element in the order of the structure's list, and are given only where an element's atoms differ by 0.05 e or more.", "A Bader charge is not an oxidation state: in a salt it's usually smaller, and in an alloy it also counts how the atoms share the space.", "Our own script averages the atoms' charges, and gives any maximum of the density on a bond between two like atoms of a non-metal or metalloid to those atoms.", "Electrons between the atoms, as in an electride, count as an atom's unless the density has a maximum there.", "The remaining notes are on the crystal's structure and ground state.", "r²SCAN+U can choose the wrong magnetic order, or give one to a crystal that really has none."], "caution": "The crystal's structure or ground state is in some doubt; see the notes after the results.", "structure": {"cell": {"a": 5.816, "b": 5.873, "c": 18.499, "alpha": 90.33, "beta": 89.88, "gamma": 119.47}, "sites": [["Fe", "1a", 0, 0, 0], ["Fe", "1a", 0.0062, 1.0012, 0.3027], ["Fe", "1a", 0.678, 0.3373, 0.05], ["Fe", "1a", 0.6754, 0.3377, 0.2514], ["Fe", "1a", 0.9984, 0.9849, 0.7905], ["V", "1a", 0.0187, 1.0058, 0.5019], ["V", "1a", 0.0149, 0.5011, 0.8814], ["V", "1a", 0.0274, 0.5085, 0.3911], ["V", "1a", 0.1678, 0.3481, 0.6456], ["V", "1a", 0.1793, 0.8323, 0.1352], ["V", "1a", 0.176, 0.3462, 0.1415], ["V", "1a", 0.4926, 0.4969, 0.8901], ["V", "1a", 0.5108, 0.9925, 0.3905], ["V", "1a", 0.4901, 0.9842, 0.8913], ["V", "1a", 0.5075, 0.5106, 0.3898], ["V", "1a", 0.6541, 0.2987, 0.7419], ["V", "1a", 0.6515, 0.8171, 0.6309], ["V", "1a", 0.6626, 0.8348, 0.1421], ["V", "1a", 0.6668, 0.3419, 0.5527], ["O", "1a", 0.0115, 0.001, 0.192], ["O", "1a", 0.0096, 0.4863, 0.1897], ["O", "1a", 0.1607, 0.333, 0.4396], ["O", "1a", 0.1784, 0.8421, 0.4375], ["O", "1a", 0.1883, 0.8475, 0.9391], ["O", "1a", 0.1922, 0.3359, 0.9391], ["O", "1a", 0.2996, 0.1518, 0.0744], ["O", "1a", 0.3074, 0.196, 0.5659], ["O", "1a", 0.3407, 0.6786, 0.3338], ["O", "1a", 0.3466, 0.6601, 0.0846], ["O", "1a", 0.355, 0.6729, 0.8333], ["O", "1a", 0.367, 0.1791, 0.8224], ["O", "1a", 0.3552, 0.6791, 0.5901], ["O", "1a", 0.3867, 0.1897, 0.3263], ["O", "1a", 0.5154, 0.4984, 0.1869], ["O", "1a", 0.5146, 0.4855, 0.6881], ["O", "1a", 0.5252, 1.0019, 0.1907], ["O", "1a", 0.5375, 0.0187, 0.6983], ["O", "1a", 0.6814, 0.3338, 0.9393], ["O", "1a", 0.6789, 0.8341, 0.9361], ["O", "1a", 0.6798, 0.3354, 0.4469], ["O", "1a", 0.6891, 0.8605, 0.4384], ["O", "1a", 0.8179, 0.6258, 0.8212], ["O", "1a", 0.82, 0.174, 0.8234], ["O", "1a", 0.827, 0.7024, 0.5628], ["O", "1a", 0.827, 0.1946, 0.324], ["O", "1a", 0.8277, 0.6276, 0.326], ["O", "1a", 0.8495, 0.1529, 0.5749], ["O", "1a", 0.8569, 0.7116, 0.0734], ["O", "1a", 0.8593, 0.1466, 0.0741], ["O", "1a", 0.9888, 0.0011, 0.6922], ["O", "1a", 0.9885, 0.4545, 0.6951]], "relaxed_in": "r²SCAN+U (U = 2.5 eV on Fe and 1 eV on V)", "starting_structure": "a calculated one from the Materials Project"}, "values": {"mean_charges_e": {"Fe": 1.75, "V": 2.1, "O": -1.19}, "charges_of_unlike_sites_e": {"Fe1": 1.94, "Fe2": 1.49, "Fe3": 1.49, "Fe4": 1.96, "Fe5": 1.86, "V1": 2.03, "V2": 1.99, "V3": 2.14, "V4": 2.17, "V5": 1.98, "V6": 2.17, "V7": 2.16, "V8": 2.15, "V9": 2.16, "V10": 1.97, "V11": 2.16, "V12": 2.18, "V13": 2.16, "V14": 1.96, "O1": -1.28, "O2": -1.16, "O3": -1.17, "O4": -1.17, "O5": -1.15, "O6": -1.15, "O7": -1.27, "O8": -1.18, "O9": -1.15, "O10": -1.15, "O11": -1.13, "O12": -1.27, "O13": -0.95, "O14": -1.27, "O15": -1.18, "O16": -1.2, "O17": -1.16, "O18": -0.94, "O19": -1.28, "O20": -1.17, "O21": -1.28, "O22": -1.17, "O23": -1.28, "O24": -1.27, "O25": -1.17, "O26": -1.27, "O27": -1.28, "O28": -1.26, "O29": -1.27, "O30": -1.27, "O31": -1.18, "O32": -1.02}, "mean_basin_volumes_Å3": {"Fe": 9.3, "V": 7.4, "O": 12.5}}, "ground_state": {"method": "r²SCAN+U", "program": "our DFT code", "energy_above_hull_meV_per_atom": 48, "magnetic_order": "ferrimagnetic", "kind_of_order_is_decided_in_this_method": false}, "notes_on_the_results": {"notes": ["The remaining notes are on the crystal's structure and ground state.", "The magnetic order is undecided, since the lowest states are too close to rank with confidence.", "The crystal comes out as a metal with its U, which suits insulators: a U favours moments, and an order of charges or orbitals that would open a gap can be missed."]}, "run_times": {"this_property": ["Our DFT code, r²SCAN+U single point with Bader charges (51 atoms, 216 k-points, spin-polarised): 23 min on 32 vCPUs (Intel Xeon)."]}}